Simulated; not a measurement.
{"material": "amorphous SiO₂/largely crystalline HfO₂ with an oxide layer of 50% Ba and 50% La", "family": "dipole layers between amorphous silica and largely crystalline hafnia", "design": {"dopant": "Ba", "codopant": "La", "share": 50}, "added_cations_1e14_per_cm2": {"Ba": 3.63, "La": 3.63}, "method": "Learned potentials made this structure. NEP89 quenched the two films, and PET-MAD relaxed them, and then, with every mass set to 25 u, melted the middle of the stack at 5000 K, held it at 3200 K for 4.5 ps, cooled it to 1400 K in 9 ps and then to 100 K, and relaxed it. r²SCAN at 500 eV (PAW, Γ point, dipole correction) then relaxed it for up to 12 steps, towards 0.12 eV/Å. Atoms tagged 0 stayed where the potentials put them, and those tagged 2 moved as one body. The undoped stacks' and crystalline oxides' values were calculated beforehand in the DFT code, with the same PAW files. A threshold shift is the vacuum step of a blank, which is the same stack with a layer of HfO₂, less this stack's.", "check_against_measurements": "This method missed its check: for six elements, differences between mean shifts were 0.32 V off, where 0.25 was allowed and predicting no change gives 0.44. That supports a large change's direction, and not its size. The other quantities are unchecked. No measured shift was compared for Ba.", "limits": "There is no silicon channel, gate metal or fixed charge, and the layer was put at the interface by hand. The potentials have no explicit long-range electrostatics. PET-MAD's energies favour large dipoles more than r²SCAN's do, so it probably exaggerates differences between layers. The slab's free faces can set its gap. The melt's height is fixed by an assumed volume for each oxide, which the added thickness mostly repeats.", "note": "This is one small glass. Its step scatters from glass to glass by 0.6 to 1.2 V, depending on the layer, so only the mean of many is a prediction. A state's shares are as the DFT code divides it among the atoms, and another division would give other shares.", "zero_of_the_shifts": "The blank only adds HfO₂ to HfO₂, which should shift nothing, yet its vacuum step lies 0.26 ± 0.05 V from that of the stack with no layer, for an unknown cause. So the zero of these shifts is unsure by about that much, and those from the blank were mostly more negative than the measured ones.", "threshold_shift_of_all_cells_V": {"mean": -1.017, "standard_error": 0.071, "cells": 128, "mean_from_the_stack_with_no_layer": -0.752}, "r2SCAN": {"vacuum_step_hafnia_less_silica_eV": -0.978, "slab_gap_eV": 4.26, "highest_filled_state_shares": {"Si": 0.0, "O": 0.95, "Hf": 0.04, "La": 0.0, "Ba": 0.0}, "lowest_empty_state_shares": {"Si": 0.01, "O": 0.51, "Hf": 0.35, "La": 0.13, "Ba": 0.01}, "threshold_shift_V": -0.954, "largest_force_left_eV_per_angstrom": 0.637, "dopants": {"Ba": {"effective_coordination_number": 5.91, "oxygen_bond_angstrom": 2.719, "share_of_its_oxygens_on_Si": 0.71, "share_of_its_oxygens_on_Hf": 0.43}, "La": {"effective_coordination_number": 6.17, "oxygen_bond_angstrom": 2.474, "share_of_its_oxygens_on_Si": 0.22, "share_of_its_oxygens_on_Hf": 0.87}}, "Si_O_Si_bridges": 42, "oxygens_on_one_Si": 12, "O_O_bonds": 0}, "structure_from_the_learned_potentials": {"cell_angstrom": [10.5, 10.5, 30.0], "elements": "Si O O O O Si Si O O O Si O Si O O Si Si O Si Si O O O O O O O Si O O Si O O O O O O O Si O Si Si O O Si O Si O O O O Si O O O O Si O O O Si O O Si O O Si O O Si Si Si O Hf Hf O O O O O O O O Hf O Hf O O O O O Hf O Hf O Hf O O O O O Hf Hf O O Hf Hf O O O O O Hf Hf O O O O Hf Hf O O O O Hf Hf O O O O Hf Hf O O Hf Hf O Hf Hf O O O Hf O O La O La O O Ba Ba O O Ba La La O Ba O O O", "tags": "000001011011011100101010101100101100001101100101011011011110000110100100221222121111112221212121122121112212111222111122122112111222222112212211111111111111111111", "positions_angstrom": [[2.89, 8.423, 6.014], [7.888, 6.806, 6.362], [8.286, 2.009, 7.341], [9.665, 8.575, 5.866], [4.387, 8.602, 5.439], [9.09, 1.512, 12.568], [6.776, 9.222, 8.896], [4.126, 3.237, 10.07], [9.658, 5.271, 13.614], [8.072, 8.752, 8.032], [9.852, 0.818, 15.364], [10.2, 7.086, 10.38], [1.938, 3.24, 7.081], [7.156, 10.483, 9.823], [7.091, 4.878, 13.671], [8.936, 6.077, 10.158], [1.843, 8.073, 8.555], [3.144, 2.26, 6.602], [6.196, 7.297, 11.121], [1.388, 6.0, 6.556], [6.215, 2.117, 10.808], [4.971, 0.527, 5.849], [0.493, 10.218, 15.76], [1.742, 9.541, 5.657], [8.779, 4.82, 11.232], [8.966, 5.626, 8.551], [7.72, 6.98, 10.669], [8.447, 4.528, 12.831], [0.643, 9.047, 8.014], [0.4, 2.81, 6.777], [0.426, 0.911, 10.278], [2.182, 4.626, 6.318], [0.779, 8.048, 12.585], [8.528, 2.919, 13.062], [7.006, 9.18, 5.604], [5.868, 2.868, 6.293], [1.496, 6.551, 8.087], [10.315, 5.756, 6.258], [0.558, 8.323, 11.053], [5.865, 8.306, 9.883], [8.16, 8.385, 6.437], [6.591, 0.585, 11.214], [7.824, 0.542, 12.252], [10.125, 0.452, 6.386], [8.85, 5.644, 6.927], [1.974, 1.457, 10.314], [0.329, 9.528, 6.476], [1.987, 8.147, 10.158], [4.987, 1.571, 8.353], [10.069, 1.773, 11.342], [9.713, 6.983, 15.698], [9.874, 1.693, 7.358], [0.152, 9.86, 10.673], [5.281, 0.044, 12.014], [2.157, 7.042, 5.579], [5.74, 9.829, 14.554], [5.148, 9.266, 13.138], [2.164, 3.832, 11.473], [3.726, 8.591, 13.186], [5.635, 9.435, 7.769], [4.702, 1.822, 6.76], [6.578, 3.609, 8.655], [3.113, 8.473, 7.631], [10.022, 5.467, 15.181], [6.325, 8.23, 12.519], [1.97, 3.516, 8.666], [2.476, 3.042, 10.137], [10.328, 1.296, 8.843], [8.047, 4.34, 6.463], [5.498, 2.67, 9.442], [7.188, 3.207, 7.185], [5.518, 9.542, 6.155], [3.63, 2.162, 22.734], [0.129, 0.691, 24.127], [3.689, 5.756, 20.653], [7.125, 2.161, 22.738], [5.374, 4.649, 24.503], [5.38, 7.09, 24.554], [0.303, 2.879, 18.95], [5.381, 9.898, 24.5], [8.818, 8.497, 17.553], [10.154, 5.824, 18.673], [9.112, 6.021, 20.897], [2.506, 9.152, 19.087], [4.518, 1.909, 18.808], [0.03, 4.423, 20.35], [0.126, 4.689, 22.546], [0.124, 7.413, 22.741], [0.134, 9.94, 22.542], [5.183, 6.119, 11.312], [1.882, 9.896, 24.497], [2.001, 1.113, 16.26], [3.626, 4.69, 22.548], [5.489, 3.645, 18.731], [0.127, 2.164, 22.74], [7.134, 5.602, 20.614], [5.214, 5.238, 17.502], [3.627, 7.41, 22.744], [8.875, 4.649, 24.502], [0.1, 2.147, 15.928], [7.131, 7.409, 22.735], [2.525, 2.438, 19.262], [5.267, 7.348, 17.662], [3.791, 7.481, 19.156], [1.881, 1.837, 24.55], [3.63, 0.691, 24.125], [6.315, 4.757, 15.605], [8.873, 7.093, 24.561], [5.437, 6.654, 21.01], [9.1, 8.815, 20.6], [9.093, 3.139, 20.964], [3.633, 9.935, 22.543], [7.128, 5.943, 24.13], [8.876, 3.279, 23.029], [5.472, 4.091, 20.712], [8.901, 4.693, 16.177], [3.813, 7.253, 16.393], [7.194, 7.072, 18.995], [7.126, 0.693, 24.129], [8.877, 8.529, 23.026], [3.444, 1.303, 15.01], [1.875, 4.645, 24.502], [8.881, 9.902, 24.494], [1.579, 5.956, 20.6], [0.156, 7.412, 20.192], [1.876, 8.526, 23.026], [1.755, 3.272, 20.954], [0.929, 8.278, 18.505], [1.84, 0.576, 19.623], [5.375, 1.842, 24.556], [5.376, 3.281, 23.028], [5.38, 8.527, 23.027], [1.871, 7.088, 24.556], [7.128, 9.939, 22.545], [0.122, 5.941, 24.132], [7.806, 9.219, 18.983], [1.719, 8.595, 20.908], [1.878, 3.279, 23.026], [3.624, 5.941, 24.133], [3.466, 4.423, 19.124], [8.875, 1.842, 24.556], [7.128, 4.687, 22.547], [8.643, 6.496, 17.49], [6.394, 2.99, 16.757], [7.445, 4.385, 18.938], [10.139, 0.877, 20.574], [6.863, 6.658, 16.252], [5.314, 0.61, 16.515], [3.035, 10.221, 17.305], [9.837, 0.693, 13.734], [4.209, 2.768, 12.959], [1.837, 8.226, 14.979], [1.107, 5.271, 15.316], [5.989, 9.288, 17.93], [8.127, 8.676, 14.539], [2.909, 5.035, 16.667], [8.814, 2.659, 17.613], [8.375, 0.708, 15.969], [2.868, 6.278, 12.017], [8.39, 0.637, 19.011], [4.511, 4.489, 14.928], [2.422, 2.751, 17.282]]}, "structure_after_r2SCAN": {"cell_angstrom": [10.5, 10.5, 30.0], "elements": "Si O O O O Si Si O O O Si O Si O O Si Si O Si Si O O O O O O O Si O O Si O O O O O O O Si O Si Si O O Si O Si O O O O Si O O O O Si O O O Si O O Si O O Si O O Si Si Si O Hf Hf O O O O O O O O Hf O Hf O O O O O Hf O Hf O Hf O O O O O Hf Hf O O Hf Hf O O O O O Hf Hf O O O O Hf Hf O O O O Hf Hf O O O O Hf Hf O O Hf Hf O Hf Hf O O O Hf O O La O La O O Ba Ba O O Ba La La O Ba O O O", "tags": "000001011011011100101010101100101100001101100101011011011110000110100100221222121111112221212121122121112212111222111122122112111222222112212211111111111111111111", "positions_angstrom": [[2.89, 8.423, 6.014], [7.888, 6.806, 6.362], [8.286, 2.009, 7.341], [9.665, 8.575, 5.866], [4.387, 8.602, 5.439], [9.357, 1.811, 12.5], [6.776, 9.222, 8.896], [4.21, 3.365, 9.997], [10.706, 5.21, 13.462], [8.072, 8.752, 8.032], [10.735, 1.178, 15.093], [9.91, 7.544, 10.19], [1.938, 3.24, 7.081], [7.221, 10.486, 9.81], [8.173, 5.575, 13.625], [9.037, 6.157, 10.095], [1.843, 8.073, 8.555], [3.144, 2.26, 6.602], [6.254, 7.218, 11.179], [1.388, 6.0, 6.556], [6.259, 2.154, 10.785], [4.971, 0.527, 5.849], [1.506, 10.689, 15.286], [1.742, 9.541, 5.657], [9.539, 5.053, 11.185], [8.966, 5.626, 8.551], [7.57, 6.432, 10.642], [9.298, 4.808, 12.778], [0.643, 9.047, 8.014], [0.4, 2.81, 6.777], [0.542, 1.111, 10.257], [2.182, 4.626, 6.318], [0.611, 8.132, 12.485], [8.893, 3.25, 13.072], [7.006, 9.18, 5.604], [5.868, 2.868, 6.293], [1.496, 6.551, 8.087], [10.315, 5.756, 6.258], [0.483, 8.52, 10.963], [6.008, 8.222, 9.907], [8.16, 8.385, 6.437], [6.789, 0.668, 11.214], [8.075, 0.863, 12.187], [10.125, 0.452, 6.386], [8.85, 5.644, 6.927], [2.096, 1.586, 10.306], [0.329, 9.528, 6.476], [1.926, 8.184, 10.156], [4.987, 1.571, 8.353], [10.215, 2.121, 11.202], [10.715, 7.187, 15.417], [9.874, 1.693, 7.358], [0.248, 10.101, 10.737], [5.605, -0.018, 12.043], [2.157, 7.042, 5.579], [6.419, 9.858, 14.486], [5.603, 9.268, 13.206], [2.308, 4.06, 11.423], [4.178, 8.61, 13.379], [5.635, 9.435, 7.769], [4.702, 1.822, 6.76], [6.578, 3.609, 8.655], [3.113, 8.473, 7.631], [11.071, 5.658, 14.979], [6.674, 8.184, 12.476], [1.97, 3.516, 8.666], [2.567, 3.182, 10.145], [10.328, 1.296, 8.843], [8.047, 4.34, 6.463], [5.519, 2.661, 9.42], [7.188, 3.207, 7.185], [5.518, 9.542, 6.155], [4.905, 2.604, 22.427], [1.404, 1.133, 23.82], [4.823, 6.323, 20.391], [8.401, 2.603, 22.431], [6.65, 5.091, 24.196], [6.656, 7.532, 24.247], [1.512, 3.248, 18.679], [6.657, 10.34, 24.193], [10.204, 8.73, 17.489], [11.505, 6.201, 18.315], [10.376, 6.46, 20.503], [3.786, 9.635, 18.837], [5.639, 2.291, 18.47], [1.276, 4.852, 20.035], [1.402, 5.131, 22.239], [1.399, 7.855, 22.434], [1.41, 10.382, 22.235], [5.106, 6.188, 11.546], [3.157, 10.338, 24.19], [3.014, 1.587, 15.883], [4.902, 5.132, 22.241], [6.66, 3.99, 18.514], [1.403, 2.606, 22.433], [8.412, 5.921, 20.318], [6.358, 5.643, 17.331], [4.903, 7.852, 22.437], [10.151, 5.091, 24.195], [1.013, 2.544, 15.569], [8.407, 7.851, 22.428], [3.675, 2.851, 18.955], [6.486, 7.782, 17.478], [5.076, 7.99, 19.074], [3.157, 2.279, 24.243], [4.906, 1.133, 23.818], [7.41, 5.126, 15.527], [10.149, 7.535, 24.254], [6.692, 6.841, 20.758], [10.351, 9.242, 20.355], [10.283, 3.638, 20.643], [4.909, 10.377, 22.236], [8.403, 6.385, 23.824], [10.151, 3.721, 22.722], [7.03, 4.172, 20.42], [9.976, 4.959, 16.017], [4.895, 7.697, 16.394], [8.345, 7.525, 18.809], [8.402, 1.135, 23.822], [10.152, 8.971, 22.719], [4.465, 1.821, 14.685], [3.15, 5.087, 24.195], [10.157, 10.344, 24.187], [2.766, 6.43, 20.32], [1.372, 7.872, 19.811], [3.152, 8.968, 22.719], [2.97, 3.704, 20.654], [2.268, 8.719, 18.171], [3.093, 1.0, 19.419], [6.651, 2.284, 24.249], [6.652, 3.723, 22.722], [6.656, 8.969, 22.72], [3.147, 7.53, 24.249], [8.404, 10.381, 22.238], [1.398, 6.383, 23.825], [9.051, 9.592, 18.721], [2.936, 9.036, 20.588], [3.154, 3.721, 22.719], [4.9, 6.383, 23.826], [4.731, 4.814, 19.002], [10.151, 2.284, 24.249], [8.404, 5.129, 22.24], [9.781, 6.739, 17.348], [7.515, 3.344, 16.585], [8.72, 4.976, 18.48], [11.387, 1.288, 20.322], [7.996, 7.056, 16.117], [6.359, 0.984, 16.185], [4.053, 10.717, 16.968], [10.275, 0.997, 13.537], [4.834, 3.573, 12.707], [2.568, 8.515, 15.391], [2.181, 5.556, 15.035], [7.2, 9.716, 17.67], [8.863, 8.604, 14.108], [4.048, 5.47, 16.482], [9.932, 2.965, 17.431], [9.384, 1.04, 15.952], [2.678, 6.497, 12.194], [9.641, 1.006, 18.832], [5.617, 4.877, 14.85], [3.504, 3.19, 16.97]]}, "run_times": ["melt and quench of 2 cells with the learned potential PET-MAD, 64 runs (162 atoms): 1,986 to 5,332 s each on 4 vCPUs (AMD EPYC, Intel Xeon).", "r²SCAN relaxation, 128 runs (162 atoms): 138 to 1,000 s each on 16 vCPUs (AMD EPYC, Intel Xeon).", "HSE06 single point, 4 runs (162 atoms): 457 to 751 s each on 16 vCPUs (AMD EPYC)."]}